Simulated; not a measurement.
{"title": "an adsorbed WF₅ taking F from the terrace, and leaving as WF₆, on W(110) with 1 F on the cell's terrace", "sort": "a metal adatom's uptake of a ligand, and its desorption", "process": "chemical etching, by neutral molecules or atoms in a vacuum, with no ions, light or solvent", "equation": "*WF₅ + *F → WF₆(g)", "notation": "A star marks an atom or group that is bound to the metal, and (g) one molecule in the gas. The adatom is written with every ligand that touches it, whether or not that also touches the terrace.", "surface": "W(110), with one W adatom as *WF₅, and 1 further F on the terrace in each cell (0.9 per nm²). A learned potential relaxed 240 arrangements, and DFT 3 of the lowest that have just those ligands on the adatom, a further F near it and a whole terrace. The lowest that kept those ligands and the terrace in DFT is used, and another form may be lower.", "series": [{"series": "A metal's adatom takes a ligand from the terrace and desorbs (the element that it takes: F; the atoms of that element that it already has: 5; its other ligands, which are O atoms: 0; the atoms of that element on the cell's terrace: 1)", "what_changes": "the metal and its face", "here": "W on W(110)"}, {"series": "A metal's adatom takes a ligand from the terrace and desorbs (the metal and its face: W on W(110); the atoms of that element that it already has: 5; its other ligands, which are O atoms: 0; the atoms of that element on the cell's terrace: 1)", "what_changes": "the element that it takes", "here": "F"}, {"series": "A metal's adatom takes a ligand from the terrace and desorbs (the metal and its face: W on W(110); the element that it takes: F; its other ligands, which are O atoms: 0; the atoms of that element on the cell's terrace: 1)", "what_changes": "the atoms of that element that it already has", "here": 5}, {"series": "A metal's adatom takes a ligand from the terrace and desorbs (the metal and its face: W on W(110); the element that it takes: F; the atoms of that element that it already has: 5; its other ligands, which are O atoms: 0)", "what_changes": "the atoms of that element on the cell's terrace", "here": 1}], "method": {"slab": "The slab was cut from the bulk crystal, with 4 atomic layers. The lowest 2 are held at the bulk's places. For this record DFT relaxed all but the 32 held atoms of the slab's 71 (W₆₅F₆), in a periodic cell of 10.95 by 10.95 Å at 109° (1.13 nm²) that is 22.5 Å high.", "dft": "Plane-wave PAW DFT, with a cutoff of 570 eV (around which the plane waves fade out), a 3×3 mesh of k-points centred on Γ, Gaussian smearing of 0.2 eV and a dipole correction. Each gas is one molecule in a box, at the same cutoff. Structures were converged on r²SCAN+rVV10's own forces, to 0.03 eV/Å unless a doubt says otherwise, by our optimiser, in which a learned potential only chooses the next point. Each energy is then a single point with a search for lower electronic states, magnetic ones included. The values in rev-vdW-DF2 and RPBE are such single points on r²SCAN+rVV10's structures, and not those methods' own minima or saddles. RPBE has no dispersion term, so can put a state that dispersion binds, as it does a large adsorbed molecule, far too high.", "search": "Paths were searched with the potential PET-MAD (PET-MAD-S 1.6, learned from r²SCAN without spin), with D3(BJ) added. From 2 choices of reacting atoms it relaxed 240 poses with the bonds half made, tried to climb from 5 of them to saddles, and drove the bonds from 78 other starts, and found 1 path. The choices were of these sorts: with F pulled along the terrace; with F pulled off the terrace. One of the lowest paths was then tried in DFT. Each saddle has a negative curvature in DFT, and was followed down on both sides. A lower path, or another reaction altogether, may exist. Beside those counts, a second search from 20 new starts, with another learned potential, offered DFT no further path. A further search with the first potential set a terrace's F down all around the group, and pulled it in from 3 places where it came to rest. That gave no path, or none that looked clearly better, for DFT to follow. The path leaves out a move of over 1 Å on the terrace. So a learned potential tried 357 hops, turns and uptakes, in search of a whole route, with any minima that the terrace's symmetry or an exchange of like atoms relates taken as one. DFT sized 2 routes, by a few steps of relaxation at new minima, and across the proposed modes of new saddles.", "zero_point_terms": "They are harmonic, from the vibrations of 9 atoms at and around the reacting bonds, with all the others held.", "warnings": "The optimiser's points go through the program's interface for dynamics, which can warn of a trajectory's energy whenever the search jumps to an unrelated structure. A real change of electronic state at a given structure shows against its single point, and is then listed as a doubt."}, "known_errors": ["This sort of step hasn't been checked against measurements. In a related check of 14 measured bonds of H, O, Cl and I atoms to metals, r²SCAN+rVV10 overbound by a mean 12% (28% in the four with a halogen), where RPBE erred by 5%.", "In 25 such steps whose site and path were searched again, from other seeds and harder, the barrier moved by a mean 0.09 eV (16%). It fell by 0.1 to 0.2 eV in four, and rose by 0.1 to 0.5 eV in six. ", "Energies are electronic ones, extrapolated to no smearing, with no zero-point, thermal or entropy terms and no spin–orbit coupling. They hold for this slab and coverage, and the slab's size wasn't varied for this case.", "The adatom stands for one that a step edge, an ion or earlier etching has supplied, and the cost of making it isn't included. Real metals often etch through a thicker reacted layer, or as dimers and trimers, which weren't calculated."], "doubts": ["Some of these results are doubtful; see the notes after them."], "reacting_bonds": {"mechanism_searched": "The adatom binds one more F, which may also stay bound to the terrace. The path ends at the adsorbed WF₆, if that has a minimum, and the desorption is then given only as an energy.", "bonds_to_form": ["W65–F71"], "bonds_free_to_break_or_stay": ["W59–F71"]}, "outcome": "Three saddles were found on the path. The step's largest rise is from the surface before the step to the products apart. The barrier counts from before a move of 2.3 Å to the path's start, whose own saddle wasn't located. At the path's end the new ligand is on 1 terrace atom.", "values": [{"quantity": "barrier", "definition": "The energy of saddle 3 less that of the surface before the step. It's the path's largest rise from a minimum to a later saddle. The path itself starts 0.12 eV above the latter, and no saddle between those two was converged. Each method takes its own largest such value, among the sound states that it calculated, so in rev-vdW-DF2 and RPBE it's from the surface before the step to saddle 2.", "eV": {"r²SCAN+rVV10": 1.99, "rev-vdW-DF2": 1.9, "RPBE": 1.71}, "agreement": "The slab's 2 methods with dispersion span 0.09 eV, or 5% of r²SCAN+rVV10's value.", "zero_point_term_to_add_eV": {"r²SCAN+rVV10": 0.02}}, {"quantity": "reverse barrier", "definition": "The energy of saddle 3 less that of the path's end. It's the largest such rise on the way back from the path's end, from a minimum that has the new bond, and before any clearly lower one that lacks it. Each method takes its own largest such value, among the sound states that it calculated, so in rev-vdW-DF2 and RPBE it's from the path's end to saddle 2.", "eV": {"r²SCAN+rVV10": 0.39, "rev-vdW-DF2": 0.45, "RPBE": 0.5}, "agreement": "The slab's 2 methods with dispersion span 0.06 eV, or 15% of r²SCAN+rVV10's value.", "zero_point_term_to_add_eV": {"r²SCAN+rVV10": -0.02}}, {"quantity": "largest rise", "definition": "Each method's own largest rise from one state to a later one, between the reactants and the products, among the states that it calculated. In r²SCAN+rVV10 it's from the surface before the step to the products apart.", "eV": {"r²SCAN+rVV10": 3.69, "rev-vdW-DF2": 3.03, "RPBE": 1.71}, "agreement": "The slab's 2 methods with dispersion span 0.66 eV, or 18% of r²SCAN+rVV10's value.", "zero_point_term_to_add_eV": {"r²SCAN+rVV10": 0.02}}, {"quantity": "reaction energy", "definition": "The energy of the products apart less that of the surface before the step. It's negative where the step releases energy. The surface after was relaxed from this path's end, and may not be in its lowest form.", "eV": {"r²SCAN+rVV10": 3.69, "rev-vdW-DF2": 3.03, "RPBE": 1.48}, "agreement": "The slab's 2 methods with dispersion agree on the sign, and span 0.66 eV, or 18% of r²SCAN+rVV10's value. RPBE, without dispersion, has the same sign as r²SCAN+rVV10.", "zero_point_term_to_add_eV": {"r²SCAN+rVV10": 0.02}}, {"quantity": "reaction energy before anything leaves", "definition": "The energy of the path's end less that of the surface before the step. The path's end may not be the adsorbed product's lowest form.", "eV": {"r²SCAN+rVV10": 1.6, "rev-vdW-DF2": 1.45, "RPBE": 1.21}, "agreement": "The slab's 2 methods with dispersion agree on the sign, and span 0.15 eV, or 9% of r²SCAN+rVV10's value. RPBE, without dispersion, has the same sign as r²SCAN+rVV10.", "zero_point_term_to_add_eV": {"r²SCAN+rVV10": 0.04}}, {"quantity": "desorption energy of what leaves", "definition": "The energy of the products apart less that of the path's end. It includes the surface's relaxation afterwards, and no barrier to it was searched for. The path's end may not be the adsorbed product's lowest form.", "eV": {"r²SCAN+rVV10": 2.09, "rev-vdW-DF2": 1.58, "RPBE": 0.27}, "agreement": "The slab's 2 methods with dispersion agree on the sign, and span 0.51 eV, or 24% of r²SCAN+rVV10's value. RPBE, without dispersion, has the same sign as r²SCAN+rVV10.", "zero_point_term_to_add_eV": {"r²SCAN+rVV10": -0.01}}], "rate_constants": {"about": "log₁₀ of rates in s⁻¹ over one saddle at one site, by harmonic transition-state theory. Each takes its method's energies, and r²SCAN+rVV10's quantum vibrations of the atoms that the zero-point terms cover, with those under 50 cm⁻¹ raised to that. The spread is that of the methods with dispersion. It isn't the whole error, since tunnelling, other paths, anharmonic motion and the other atoms' entropy are left out. None is given where a barrier is too low for the theory, or from a molecule that the method binds by under 3kT. They haven't been checked against measurements, and aren't rates of growth or etching.", "tables": [{"of": "From the surface before the step over saddle 3. The products lie above this saddle, so the whole step can be far slower. In rev-vdW-DF2 and RPBE another of the path's rises is larger, so there the step can be slower than this.", "rates": [{"celsius": 25, "log10_per_second": {"r²SCAN+rVV10": -20.9, "rev-vdW-DF2": -18.8, "RPBE": -13.9}, "spread_in_decades": 2.1}, {"celsius": 250, "log10_per_second": {"r²SCAN+rVV10": -6.4, "rev-vdW-DF2": -5.1, "RPBE": -2.4}, "spread_in_decades": 1.3}, {"celsius": 600, "log10_per_second": {"r²SCAN+rVV10": 1.4, "rev-vdW-DF2": 2.1, "RPBE": 3.8}, "spread_in_decades": 0.7}]}, {"of": "Backwards from the path's end over saddle 3. In rev-vdW-DF2 and RPBE another of the path's rises is larger, so there the step can be slower than this.", "rates": [{"celsius": 25, "log10_per_second": {"r²SCAN+rVV10": 6.6, "rev-vdW-DF2": 6.2, "RPBE": 7.0}, "spread_in_decades": 0.4}, {"celsius": 250, "log10_per_second": {"r²SCAN+rVV10": 9.4, "rev-vdW-DF2": 9.2, "RPBE": 9.6}, "spread_in_decades": 0.2}, {"celsius": 600, "log10_per_second": {"r²SCAN+rVV10": 10.9, "rev-vdW-DF2": 10.8, "RPBE": 11.0}, "spread_in_decades": 0.1}]}]}, "notes": ["Where two minima follow each other on the path, the saddle between them wasn't located. They can differ in conformation or in bonding.", "A separate search found no form of the adsorbed product that lies more than 0.05 eV below the path's end in r²SCAN+rVV10.", "rev-vdW-DF2's values are less sure, since the program warned of saddle 3 (density in vacuum).", "RPBE's values are less sure, since the program warned of saddle 3 (density in vacuum)."], "states": {"about": "All of these are r²SCAN+rVV10's, unless a key names another method. An atom's number is its place in the cell, and a bonded neighbour is any atom within about 1.3 times the sum of the covalent radii, which at a saddle can be a mere contact. Energies count from the surface before the step, with any arriving gas far away. An imaginary wavenumber is from DFT's curvature along a direction that the optimiser's model gave, so its size is a lower limit. Atoms' moments are Hirshfeld's. Where a molecule has no bound empty level, its LUMO is a state of its box. A d band's centre is taken from 10 eV below the Fermi level to 5 eV above. The dipole is the whole cell's, and is positive where its positive end is on top.", "in_order": [{"state": "the surface before the step", "is": "a minimum", "energy_eV": 0.0, "lengths_Å": {"W65–F71": 4.45, "W59–F71": 2.11}, "bonded_neighbours_Å": {"W59": "F71 2.11, 10 W at 2.67 to 3.15", "W65": "F66 1.91, F67 1.97, F68 1.98, F69 1.99, F70 1.99, W54 2.65, W49 2.65, W53 2.94, W50 2.94", "F71": "W59 2.11, W55 2.15"}, "bader_charges_e": {"W59": 0.25, "W65": 2.04, "F71": -0.72}, "work_function_eV": 5.77, "d_band_centres_from_the_fermi_level_eV": {"W59": -0.21, "W65": -0.57}, "dipole_e_Å": -0.43}, {"state": "the path's start", "is": "a minimum", "energy_eV": 0.12, "lengths_Å": {"W65–F71": 4.34, "W59–F71": 2.11}, "other_bonds_since_the_reactants": "W60–F71 formed, and W49–W65 and W54–F67 parted"}, {"state": "saddle 1", "is": "a saddle", "energy_eV": 0.14, "lengths_Å": {"W65–F71": 4.0, "W59–F71": 2.1}, "angles_deg": {"W59–F71–W65": 95}, "imaginary_wavenumber_per_cm": 55, "bonded_neighbours_Å": {"W59": "F71 2.10, 10 W at 2.68 to 3.16", "W65": "F67 1.87, F66 1.87, F68 2.05, F70 2.13, F69 2.14, W54 2.49, W49 3.20, W53 3.20, W50 3.21", "F71": "W59 2.10, W55 2.18"}, "bader_charges_e": {"W59": 0.26, "W65": 1.95, "F71": -0.73}, "work_function_eV": 5.39, "dipole_e_Å": -0.19, "other_bonds_since_the_reactants": "W49–W65 and W54–F67 parted"}, {"state": "intermediate 1", "is": "a minimum", "energy_eV": 0.14, "lengths_Å": {"W65–F71": 3.78, "W59–F71": 2.1}, "other_bonds_since_the_reactants": "W49–W65 and W54–F67 parted"}, {"state": "saddle 2", "is": "a saddle", "energy_eV": 1.99, "lengths_Å": {"W65–F71": 1.97, "W59–F71": 3.56}, "angles_deg": {"W59–F71–W65": 157}, "imaginary_wavenumber_per_cm": 106, "bonded_neighbours_Å": {"W59": "10 W at 2.64 to 3.11", "W65": "F66 1.86, F67 1.86, F69 1.97, F71 1.97, F70 1.97, F68 1.98, W54 3.11, W49 3.20, W53 3.41", "F71": "W65 1.97, W54 2.12"}, "bader_charges_e": {"W59": -0.03, "W65": 2.71, "F71": -0.7}, "moments_muB": {"cell": 0.79, "W59": 0.0, "W65": 0.64, "F71": 0.03}, "work_function_eV": 5.47, "dipole_e_Å": -0.24, "other_bonds_since_the_reactants": "W54–F71 formed, and W49–W65, W54–F67 and W55–F71 parted"}, {"state": "intermediate 2", "is": "a minimum", "energy_eV": 1.82, "lengths_Å": {"W65–F71": 1.99, "W59–F71": 3.63}, "other_bonds_since_the_reactants": "W54–F71 formed, and W49–W65, W50–W65, W53–W65, W54–W65, W54–F67 and W55–F71 parted"}, {"state": "saddle 3", "is": "a saddle", "energy_eV": 1.99, "lengths_Å": {"W65–F71": 1.99, "W59–F71": 3.63}, "angles_deg": {"W59–F71–W65": 167}, "imaginary_wavenumber_per_cm": 58, "bonded_neighbours_Å": {"W59": "10 W at 2.64 to 3.13", "W65": "F67 1.85, F66 1.86, F69 1.88, F70 1.95, F68 1.99, F71 1.99, W49 3.28, W54 3.28", "F71": "W65 1.99, W54 2.08"}, "bader_charges_e": {"W59": -0.04, "W65": 2.82, "F71": -0.71}, "moments_muB": {"cell": 0.64, "W59": 0.0, "W65": 0.58, "F71": 0.01}, "work_function_eV": 5.45, "dipole_e_Å": -0.22, "other_bonds_since_the_reactants": "W54–F71 formed, and W49–W65, W50–W65, W53–W65, W53–F69, W54–W65, W54–F67 and W55–F71 parted"}, {"state": "intermediate 3", "is": "a minimum", "energy_eV": 1.6, "lengths_Å": {"W65–F71": 2.03, "W59–F71": 3.67}, "other_bonds_since_the_reactants": "W54–F71 formed, and W53–W65, W53–F69, W54–F67 and W55–F71 parted"}, {"state": "the path's end", "is": "a minimum", "energy_eV": 1.6, "lengths_Å": {"W65–F71": 2.07, "W59–F71": 3.65}, "bonded_neighbours_Å": {"W59": "10 W at 2.64 to 3.14", "W65": "F66 1.85, F69 1.86, F67 1.87, F68 2.03, F70 2.06, F71 2.07, W54 2.96, W50 3.09, W49 3.11", "F71": "W65 2.07, W54 2.08"}, "bader_charges_e": {"W59": -0.04, "W65": 2.55, "F71": -0.72}, "work_function_eV": 5.7, "dipole_e_Å": -0.39, "other_bonds_since_the_reactants": "W54–F71 formed, and W53–W65, W53–F69, W54–F67 and W55–F71 parted"}, {"state": "the surface after the step", "is": "a minimum", "bonded_neighbours_Å": {"W59": "10 W at 2.68 to 3.16"}, "bader_charges_e": {"W59": -0.06}, "work_function_eV": 4.99, "dipole_e_Å": 0.06}, {"state": "the leaving gas", "is": "a molecule of WF₆", "lengths_Å": {"W65–F71": 1.84}, "bonded_neighbours_Å": {"W65": "F69 1.84, F70 1.84, F71 1.84, F68 1.84, F67 1.84, F66 1.84", "F71": "W65 1.84"}, "bader_charges_e": {"W65": 3.51, "F71": -0.58}, "homo_lumo_gap_eV": {"r²SCAN+rVV10": 5.94}}]}, "structures": {"about": "Positions in Å of the reacting groups and the atoms that hold them, with the vacuum along +z. The minima and saddles are r²SCAN+rVV10's. The slab is periodic in its plane, so two bonded atoms may be printed a cell apart.", "the path's start": "W49 3.61 5.13 12.72; W50 2.71 7.76 12.76; W53 6.41 5.16 12.77; W54 5.49 7.76 12.62; W55 4.52 10.36 12.65; W59 7.35 10.30 12.63; W60 -0.93 2.62 12.67; W65 4.94 7.02 14.93; F66 6.56 7.27 15.82; F67 4.65 8.66 15.78; F68 3.76 5.34 14.80; F69 6.10 5.23 14.79; F70 2.88 7.52 14.79; F71 6.11 11.12 14.12", "saddle 1": "W49 3.61 5.12 12.71; W50 2.70 7.76 12.76; W53 6.42 5.15 12.76; W54 5.48 7.75 12.61; W55 4.54 10.36 12.67; W59 7.34 10.30 12.65; W60 -0.92 2.64 12.64; W65 4.95 7.00 14.93; F66 6.58 7.26 15.80; F67 4.67 8.64 15.78; F68 3.77 5.33 14.80; F69 6.11 5.21 14.78; F70 2.89 7.51 14.78; F71 6.03 10.79 14.21", "saddle 2": "W49 3.61 5.10 12.67; W50 2.71 7.76 12.73; W53 6.40 5.16 12.73; W54 5.52 7.80 12.67; W55 4.56 10.37 12.61; W59 7.32 10.35 12.61; W60 -0.92 2.59 12.64; W65 4.67 6.48 15.36; F66 5.89 6.93 16.69; F67 3.65 5.98 16.84; F68 3.59 4.93 14.75; F69 6.09 5.17 14.98; F70 3.06 7.55 14.96; F71 5.49 8.16 14.75", "saddle 3": "W49 3.62 5.11 12.69; W50 2.71 7.76 12.72; W53 6.41 5.15 12.67; W54 5.52 7.79 12.69; W55 4.57 10.37 12.61; W59 7.32 10.34 12.62; W60 -0.92 2.59 12.64; W65 4.48 6.51 15.53; F66 5.27 7.37 16.97; F67 3.36 5.91 16.88; F68 3.52 4.94 14.76; F69 5.98 5.39 15.32; F70 2.99 7.63 14.98; F71 5.55 8.00 14.76", "the path's end": "W49 3.64 5.11 12.75; W50 2.76 7.75 12.76; W53 6.38 5.13 12.63; W54 5.46 7.80 12.71; W55 4.57 10.35 12.62; W59 7.31 10.33 12.61; W60 -0.93 2.58 12.64; W65 4.31 6.82 15.26; F66 4.53 8.46 16.07; F67 3.28 6.44 16.77; F68 3.31 5.10 14.80; F69 5.56 5.62 15.94; F70 2.47 7.61 14.81; F71 6.16 7.54 14.65"}, "notes_on_the_results": {"doubts": ["Another form of this site rearranged as DFT relaxed it, and ended 0.51 eV below the one that is used.", "A lower electronic state turned up at intermediate 2, and was relaxed there. The path itself was followed in a higher one.", "At saddle 3 none of the step's own bonds is clearly forming or breaking: each is either well beyond a bond's length or little changed by the unstable mode, in which F69 moves most. So it's either a very loose saddle or that of another motion on the way, such as a group's turning. Values that rest on it are this path's, and a better path may lie lower.", "The single point of saddle 2, whose energy is the one used, lies 0.09 eV below the run that made its structure, so the two are probably in different electronic states.", "The single point of saddle 3, whose energy is the one used, lies 0.08 eV below the run that made its structure, so the two are probably in different electronic states."]}, "run_times": ["search for an adatom's site with the learned potential PET-MAD and D3(BJ), 2 runs (71 atoms): 415 to 650 s each on 16 vCPUs (AMD EPYC, Intel Xeon).", "r²SCAN+rVV10 relaxation, with the learned potential PET-MAD choosing the steps, 11 runs (64 to 71 atoms): 110 to 925 s each on 16 vCPUs (AMD EPYC, AMD EPYC 9755, Intel Xeon).", "r²SCAN+rVV10 single point, with a search for lower electronic states, 18 runs (64 to 71 atoms): 477 to 3,062 s each on 16 vCPUs (AMD EPYC, AMD EPYC 9755, Intel Xeon).", "r²SCAN+rVV10 relaxations of a molecule in the DFT code, from several shapes and spins (7 atoms): 57 s on 8 vCPUs (AMD EPYC).", "search for the step's paths with the learned potential PET-MAD and D3(BJ), 2 runs (71 atoms): 2,720 to 4,352 s each on 16 vCPUs (AMD EPYC).", "starts for a second search with the learned potential PET-MAD and D3(BJ), 2 runs (71 atoms): 185 to 274 s each on 8 vCPUs (AMD EPYC, Intel Xeon).", "searches for saddles and their ends with a learned potential, and not DFT, 9 runs (71 atoms): 88 to 273 s each on one shared H100.", "search for the lowest product with the learned potential PET-MAD and D3(BJ) (71 atoms): 76 s on 16 vCPUs (Intel Xeon).", "r²SCAN+rVV10 relaxation of a molecule in the DFT code, with the learned potential PET-MAD choosing the steps, 3 runs (7 atoms): 22 to 39 s each on 8 vCPUs (AMD EPYC, Intel Xeon).", "r²SCAN+rVV10 single point of a molecule in the DFT code, with a search for lower electronic states, 3 runs (7 atoms): 41 to 46 s each on 8 vCPUs (AMD EPYC 9755, Intel Xeon).", "rev-vdW-DF2 single point of a molecule in the DFT code, with a search for lower electronic states, 2 runs (7 atoms): 17 to 18 s each on 8 vCPUs (AMD EPYC).", "RPBE single point of a molecule in the DFT code, with a search for lower electronic states, 2 runs (7 atoms): 11 to 12 s each on 8 vCPUs (AMD EPYC, Intel Xeon).", "rev-vdW-DF2 single point, with a search for lower electronic states, 3 runs (64 to 71 atoms): 231 to 504 s each on 16 vCPUs (AMD EPYC, Intel Xeon 6975P-C).", "RPBE single point, with a search for lower electronic states, 3 runs (64 to 71 atoms): 255 to 612 s each on 16 vCPUs (AMD EPYC, Intel Xeon, Intel Xeon 6975P-C).", "r²SCAN+rVV10 force constants by finite differences in the DFT code, 7 runs (64 to 71 atoms): 335 to 3,597 s each on 16 vCPUs (AMD EPYC, AMD EPYC 9755).", "r²SCAN+rVV10 force constants by finite differences in the DFT code, 2 runs (7 atoms): 165 to 196 s each on 8 vCPUs (AMD EPYC).", "r²SCAN+rVV10 search for saddles and their ends in the DFT code, with the learned potential PET-MAD choosing the steps (71 atoms): 26,202 s on 16 vCPUs (Intel Xeon).", "r²SCAN+rVV10 search for saddles and their ends in the DFT code, with the learned potential PET-MAD choosing the steps (71 atoms): 15,561 s on 32 vCPUs (Intel Xeon).", "r²SCAN+rVV10 relaxation, with the learned potential PET-MAD choosing the steps (71 atoms): 369 s on 32 vCPUs (Intel Xeon).", "r²SCAN+rVV10 single point, with a search for lower electronic states (71 atoms): 578 s on 32 vCPUs (Intel Xeon).", "rev-vdW-DF2 single points on 5 structures in the DFT code, with a search for lower electronic states (71 atoms): 2,102 s on 32 vCPUs (Intel Xeon).", "RPBE single points on 5 structures in the DFT code, with a search for lower electronic states (71 atoms): 1,112 s on 32 vCPUs (AMD EPYC).", "search for paths from an adatom's other sides with the learned potential PET-MAD and D3(BJ) (71 atoms): 1,419 s on 16 vCPUs (Intel Xeon).", "relaxations with a learned potential, and not DFT (71 atoms): 1 s on one shared H100.", "r²SCAN+rVV10 rough relaxation of a proposed saddle across its mode in the DFT code, with the learned potential PET-MAD choosing the steps, 8 runs (71 atoms): 156 to 610 s each on 16 vCPUs (AMD EPYC 9755, Intel Xeon 6975P-C).", "r²SCAN+rVV10 rough relaxation of a proposed minimum in the DFT code, with the learned potential PET-MAD choosing the steps, 6 runs (71 atoms): 147 to 192 s each on 16 vCPUs (AMD EPYC 9755, Intel Xeon 6975P-C)."]}